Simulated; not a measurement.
{"formula": "Gd3Al5O12", "space_group": "Ia-3d", "property": "lattice thermal conductivity", "of": {"temperature_K": 300}, "method": {"name": "the phonons' Boltzmann equation with three-phonon, four-phonon and isotope scattering but none by spins, and wave-like tunnelling between branches, on forces from r²SCAN", "program": "The DFT code, phono3py 4.13 and FourPhonon 1.3, with our own scripts for the force constants", "known_error": "Our test against measurement left out runs that failed such a check."}, "notes": ["The crystal is taken as perfectly ordered, and any mixing of its elements on one kind of site, as in a solid solution, would usually lower the conductivity, and greatly if their masses differ widely.", "Wavevectors q are in the reciprocal axes of the conventional cell.", "The remaining notes are on the crystal's structure and ground state.", "The gap in r²SCAN is typically 20 to 30% too narrow, by our tests.", "r²SCAN can choose the wrong magnetic order, or give one to a crystal that really has none."], "caution": "Some of these results are doubtful; see the notes after them.", "structure": {"cell": {"a": 12.107}, "sites": [["Gd", "24c", 0.125, 0, 0.25], ["Al", "16a", 0, 0, 0], ["Al", "24d", 0.375, 0, 0.25], ["O", "96h", 0.0317, 0.049, 0.6483]], "relaxed_in": "r²SCAN", "starting_structure": "a calculated one from the Materials Project"}, "values": {"conductivity_W_per_m_K": null}, "ground_state": {"method": "r²SCAN", "program": "dft", "energy_above_hull_meV_per_atom": 0, "magnetic_order": "antiferromagnetic", "kind_of_order_is_decided_in_this_method": false}, "notes_on_the_results": {"notes": ["The conductivity isn't settled, since the mesh of phonons is too coarse for it.", "The solution itself came to 8.33 W/(m K), as a mean over directions. That and the figures below may be far off, and count as no values. The force constants were fitted to the forces in 18 randomly displaced supercells, with Born charges found by perturbation theory with PBEsol, on the crystal as relaxed in that.", "The forces are those of the antiferromagnetic state that was calculated, at 0 K. Its spins then have less symmetry than the crystal, so the fit averages the force constants over their domains, and misses the harmonic forces by 0.5%. Heat that the spins carry is left out, and so is their scattering of phonons. That scattering would lower the lattice's part, above all where the spins are disordered. In our test at 300 K, MnF₂, MnO and MnTe, and NiO and Fe₂O₃ with a U, came out at 0.7 to 1.4 times their measured conductivities, but Cr₂O₃ at 3.4 times.", "The heat capacity is 2.64 MJ/(m³ K). In displacements as large as classical thermal motion's, the cubic forces are 13% of the harmonic ones. The strongest bonds set that figure, which says little of a loosely held atom. Over all the modes, most of which carry little heat, the phonons' widths are on average 1.3% of their frequencies. Four-phonon collisions make 4% of the scattering of those that carry the heat.", "Half of the heat is carried by phonons below 55 cm⁻¹, and nine tenths below 142, in a spectrum that reaches 850. Half is carried by free paths of over 260 nm, in modes that hold 0.14% of the heat capacity. Half is carried by phonons that are faster than 3.8 km/s, and half by those that live longer than 37 ps. These medians follow whichever modes still carry the heat, so more scattering can raise them.", "By frequency, in steps of 50 cm⁻¹ from zero, the shares of the heat are 37, 50, 3, 3, 1 and 1%, with 5% above 300. By branch, counted from the lowest at each wavevector, the first 6 carry 42, 17, 27, 1, 0 and 0%, and the other 234 together 13%.", "These are the 8 modes with the largest shares of the heat on this mesh of 125 wavevectors, each with its number of equivalent wavevectors, its frequency, speed and lifetime, and their joint share: branch 1 at q = (1/5, 1/5, 0), ×12, 32 cm⁻¹, 4.0 km/s, 140 ps, 24.6%; branch 3 at q = (1/5, 1/5, 0), ×12, 56 cm⁻¹, 6.7 km/s, 45 ps, 22.4%; branch 1 at q = (2/5, 1/5, 1/5), ×24, 54 cm⁻¹, 3.5 km/s, 31 ps, 6.3%; branch 2 at q = (2/5, 1/5, 1/5), ×24, 55 cm⁻¹, 3.6 km/s, 23 ps, 4.8%; branch 2 at q = (2/5, 0, 0), ×6, 45 cm⁻¹, 3.7 km/s, 70 ps, 4.4%; branch 1 at q = (2/5, 0, 0), ×6, 45 cm⁻¹, 3.7 km/s, 70 ps, 4.4%; branch 2 at q = (1/5, 1/5, 0), ×12, 33 cm⁻¹, 4.1 km/s, 18 ps, 3.3%; branch 1 at q = (3/5, 1/5, 0), ×24, 67 cm⁻¹, 3.0 km/s, 24 ps, 3.2%. The modes nearest Γ also stand for the longer waves that the mesh misses, so their shares, and those of the lowest frequencies, depend on the mesh.", "It would be 4% higher without four-phonon scattering, 6% higher with one isotope of each element, and the same by relaxation times. Tunnelling between modes gives 12% of it, or 1.00 W/(m K), which is left out of the shares of the heat above. Tunnelling isn't calculated again for any figure in grains, with one isotope or without four-phonon scattering. Our own correction for the longest sound waves, which phono3py's mesh samples poorly, gives 22% of the conductivity. In grains of 100 nm, whose walls scatter every phonon, it is 3.81 W/(m K), or 46% as much.", "A separate calculation of its harmonic spectrum, by frozen waves, found no imaginary mode at its own wavevectors.", "The remaining notes are on the crystal's structure and ground state.", "The magnetic order is undecided, since the lowest states are too close to rank with confidence.", "The gap depends on the order: in r²SCAN and on the same k-points, another state, with a net moment of 7.0 μB per formula unit, has a gap that is 0.13 eV narrower."]}, "run_times": {"this_property": ["Drawing of randomly displaced supercells: 5 s on 4 vCPUs (AMD EPYC).", "r²SCAN single point, 22 runs (spin-polarised): from 56 s (320 atoms, 1 k-point) to 4.4 min (400 atoms, 2 k-points) on 16 vCPUs, summing to 56 min.", "PBEsol single point, 2 runs (80 atoms, spin-polarised): 39 s (3×3×3 k-mesh) and 51 s (45 k-points) on 16 vCPUs (AMD EPYC).", "PBEsol relaxation (80 atoms, 3×3×3 k-mesh, spin-polarised, 7 steps): 59 s on 16 vCPUs (AMD EPYC).", "PBEsol single point with band energies, 2 runs (80 atoms, 45 k-points, spin-polarised): 88 s (bands at 16 k-points) and 2.2 min (bands at 30 k-points) on 16 vCPUs (AMD EPYC).", "PBEsol DFPT permittivity and Born charges with their ground state (80 atoms, 16 k-points, 16-point k-mesh for the field's response in a reduced basis, spin-polarised): 14 min on 32 vCPUs (AMD EPYC).", "phono3py and FourPhonon, phonon Boltzmann transport with three-phonon scattering and randomly sampled four-phonon processes, after a fit of force constants to given forces (80 atoms, 125 three-phonon q-points): 9.4 min on 32 vCPUs (AMD EPYC).", "Together these used 29 vCPU-hours."]}}